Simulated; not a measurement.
{"formula": "Sr2CaMoO6", "space_group": "P2_1/c", "property": "point defect", "of": {"defect": "La on Sr's site"}, "method": {"name": "HSE06 supercell at one k-point, with the atoms held where r²SCAN left them after a search in PBEsol, and corrected for its size", "program": "VASP 6.6.1, with our DFT code for the band gap and the permittivities, and pydefect 0.10.1 for the correction", "known_error": "Twenty donors' levels were 0.13 eV from measured ones on average, but the eight deeper than 0.1 eV were 0.3 off and the worst 1.2."}, "notes": ["Charges from +1 to −1 were calculated, in a supercell of 80 atoms whose images lie 11.5 Å apart. There, at one mean-value k-point, away from Γ, VASP relaxed ten defect structures with PBEsol, and then, with r²SCAN, the best at each charge that the defect held. A relaxation stops, often at its first step in the second functional, once it is predicted to gain under 4 meV more in the first or 8 meV in the second, and that gain is counted. One that runs out of steps may have up to 50 meV left. The size correction (after Kumagai and Oba) uses a static permittivity of 21 to 25 by axis.", "Only the nearest neighbours are listed, so longer bonds may be left out.", "In such a compound of Mo, HSE06's gap may be too wide as well as too narrow, and the levels' depths err with it.", "The remaining notes are on the crystal's structure and ground state.", "The gap in r²SCAN is typically 20 to 30% too narrow, by our tests."], "caution": "Some of these results are doubtful; see the notes after them.", "values": {"host_band_gap_eV": 3.78, "stable_charges": [1, 0], "further_charges_may_be_stable": true, "transition_levels": [{"charges": "+1/0", "above_valence_band_eV": null, "below_conduction_band_eV": null}]}, "structure": {"cell": {"a": 5.749, "b": 5.871, "c": 9.979, "beta": 124.98}, "sites": [["Sr", "4e", 0.2583, 0.044, 0.7486], ["Ca", "2a", 0, 0, 0], ["Mo", "2d", 0.5, 0, 0.5], ["O", "4e", 0.191, 0.0268, 0.2733], ["O", "4e", 0.2714, 0.687, 0.04], ["O", "4e", 0.3644, 0.2322, 0.0475]], "relaxed_in": "r²SCAN", "starting_structure": "a measured one from the Crystallography Open Database"}, "ground_state": {"method": "r²SCAN", "program": "our DFT code", "energy_above_hull_meV_per_atom": 0, "magnetic_order": "none"}, "notes_on_the_results": {"notes": ["VASP then ran HSE06 on two of the defect's structures and on the perfect cell, with the atoms held. Those are the states that were stable in r²SCAN or might become so, with any other spin that lay lowest in PBEsol but that neither of the two could hold, and the hybrid hasn't tested any other charge. The valence-band top is the perfect cell's highest level, moved by r²SCAN's step from its k-point to the true top, and the gap of 3.8 eV is HSE06's by our DFT code.", "As the Fermi level rises through the gap, the defect's charge goes from +1 to 0. (+1/0) isn't settled: at a charge of 0, the study in r²SCAN, with self-interaction taken out, traps its electron, and the hybrid binds it less than that study does, and by under 0.6 eV if at all, on a structure from that study. It isn't known whether the defect can turn negative.", "Counting from the valence-band top, the study from r²SCAN's energies, in the same gap, has (+1/0) at 3.11 eV. That study's energy at a charge of 0 isn't plain r²SCAN's, whose self-interaction tends to spread a carrier. The trapped electron's energy is taken from its orbital, as calculated in the same structure without that carrier.", "At a charge of +1, it has 8 O at 2.40 to 2.85 Å, where Sr had 8 O at 2.50 to 2.90 Å.", "With self-interaction taken out, the study in r²SCAN traps an electron 0.68 eV from the conduction-band bottom, at a charge of 0. Methods can differ by half an eV or more on such a carrier, even on one structure.", "Where La has a partly filled d or f shell, its levels are less sure, since its structures and spins come from semilocal functionals, and a hybrid too can misplace such a shell. At a charge of −1 the extra electrons spread widely from each of the search's usual starting structures that settled in PBEsol, whose conduction band lies too low. So four distorted starting structures were relaxed again at a k-point where that band lies 0.11 eV higher. None gave a settled structure with those electrons localised in the gap. A DX centre isn't ruled out.", "These further numbers aren't settled. A state at a charge of 0 isn't counted, since a carrier is bound less than in r²SCAN with its self-interaction taken out. If it is counted, then by HSE06's own states, at +1 and 0, (+1/0) lies 0.33 eV below the conduction-band bottom.", "No starting structure put a second electron into the first one's distortion, so a state with two may lie lower than any here, which would deepen its level or add one."]}, "run_times": {"this_property": ["Our DFT code, r²SCAN single point (20 atoms, 36 k-points): 19 s on 4 vCPUs (AMD EPYC).", "Our DFT code, HSE06 single point with band energies (20 atoms, 36 k-points, bands at 6 k-points): 3.0 min on 16 vCPUs (AMD EPYC).", "Our DFT code, r²SCAN single point with band energies (20 atoms, 64 k-points, bands at 4 k-points): 29 s on 4 vCPUs (AMD EPYC).", "Our DFT code, r²SCAN DFPT Γ-point phonons, permittivity and Born charges with their ground state (20 atoms, 60 k-points, further k-points of its own for the field's response): 63 s on 16 vCPUs (AMD EPYC).", "pydefect, finite-size charge corrections, 18 runs: 2 to 3 s each on 4 vCPUs, summing to 39 s.", "Its runs, timed or not, include those on the perfect crystal, and the semilocal search for the defect's structures."]}}